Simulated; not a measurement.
{"material": "amorphous Si₄₄Al₃₃Ca₂₃ oxynitride with 50% N", "nominal_atomic_percent": {"Al": 14.45, "Ca": 10.07, "N": 28.11, "O": 28.11, "Si": 19.26}, "how_its_cells_were_made": "The learned potential PET-MAD-S 1.6 cooled 6 melts of about 102 atoms (starting temperature 3500 to 4100 K) at 77 to 90 K/ps, with its pressure corrected to DFT's, to 45% of their starting temperature, and then to 300 K in a few ps. VASP, in r²SCAN+rVV10 without spin, then relaxed each glass's atoms and volume at 0 K. Springs kept the hot anions from pairing. So fast a quench leaves more disorder than a real glass has, and the composition may really crystallise or unmix.", "cell": "Number 5 of 6. One cell's values scatter about the glass's.", "atoms_in_the_cell": {"Al": 15, "Ca": 10, "N": 29, "O": 29, "Si": 20}, "structure": {"method": "A learned potential's quench, last relaxed in r²SCAN+rVV10 by our DFT code.", "cubic_cell_side_angstrom": 10.792, "positions_angstrom": {"Al": [[3.85, 4.05, 1.46], [1.15, 2.54, 2.16], [9.48, 5.8, 3.25], [3.87, 5.77, 4.36], [8.91, 10.49, 7.59], [2.34, 3.13, 5.1], [1.57, 5.56, 2.81], [7.09, 7.56, 7.58], [3.64, 0.06, 5.89], [0.33, 9.79, 9.41], [7.96, 3.63, 3.84], [5.63, 10.17, 2.1], [6.59, 10.46, 5.53], [0.94, 5.89, 5.76], [1.46, 0.48, 4.13]], "Ca": [[3.75, 5.06, 7.82], [9.68, 0.62, 1.35], [0.13, 7.95, 0.95], [3.16, 8.62, 8.1], [2.91, 1.63, 9.66], [5.19, 2.6, 5.46], [5.36, 7.86, 0.06], [8.52, 4.77, 6.89], [9.52, 8.72, 4.59], [5.93, 10.62, 8.7]], "N": [[1.44, 5.5, 0.76], [2.99, 1.41, 4.78], [4.15, 5.65, 0.22], [8.06, 2.75, 10.66], [5.6, 3.58, 1.06], [9.77, 3.11, 8.24], [1.04, 3.93, 6.34], [8.36, 0.08, 5.88], [1.66, 10.34, 10.49], [5.5, 1.77, 9.82], [10.66, 10.17, 7.72], [5.16, 7.27, 7.67], [8.78, 4.3, 2.39], [8.53, 7.7, 0.32], [1.43, 7.35, 6.83], [5.35, 6.83, 4.76], [1.16, 9.51, 5.01], [10.11, 5.47, 5.0], [9.18, 2.95, 5.09], [0.19, 1.01, 5.41], [6.68, 0.88, 1.51], [1.1, 3.7, 3.68], [2.2, 6.64, 4.48], [6.17, 10.59, 3.81], [8.05, 7.03, 3.39], [10.73, 3.04, 0.8], [3.68, 8.9, 5.75], [2.53, 2.93, 0.96], [1.67, 3.67, 9.2]], "O": [[2.36, 0.04, 7.18], [9.15, 9.2, 2.36], [5.28, 0.47, 6.47], [9.31, 5.14, 10.63], [7.83, 6.9, 6.07], [2.36, 6.54, 9.13], [5.61, 4.48, 9.17], [4.14, 9.55, 9.79], [6.67, 2.47, 3.78], [8.75, 0.99, 3.44], [6.81, 9.57, 10.38], [6.76, 5.94, 0.21], [3.41, 5.08, 2.81], [0.1, 6.64, 2.69], [9.61, 9.97, 10.36], [7.92, 6.38, 8.7], [8.14, 8.95, 8.36], [4.44, 2.89, 7.59], [8.19, 0.81, 8.72], [6.4, 8.56, 1.92], [7.16, 2.98, 7.93], [3.7, 4.32, 5.38], [0.0, 5.56, 8.1], [0.84, 0.87, 2.57], [0.27, 7.96, 9.38], [6.41, 8.9, 6.27], [7.1, 4.82, 4.81], [3.98, 9.98, 1.51], [2.71, 7.93, 0.54]], "Si": [[0.44, 3.86, 8.06], [3.04, 9.59, 0.23], [8.2, 6.24, 10.28], [6.44, 2.18, 0.43], [8.45, 2.41, 8.94], [7.96, 8.12, 2.05], [5.66, 2.92, 8.62], [0.89, 6.88, 8.37], [5.59, 4.85, 10.76], [9.19, 3.79, 0.81], [1.32, 3.85, 0.08], [5.07, 7.92, 6.07], [10.64, 3.83, 4.95], [9.34, 1.25, 5.06], [7.02, 6.45, 4.68], [7.08, 1.04, 3.14], [2.16, 8.15, 5.37], [2.66, 6.35, 10.79], [8.28, 9.08, 10.07], [0.85, 10.61, 6.46]]}}, "density": {"method": "The volume that VASP's r²SCAN+rVV10 gave after the learned potential's quench.", "known_error": "It was 4% from the measured density (root mean square) in 45 oxide glasses and dense films.", "g_per_cm3": 2.96}, "thermal_conductivity": {"method": "Calculated by the harmonic theory of Allen and Feldman, in r²SCAN+rVV10 without spin, by our plane-wave PAW DFT code. That relaxed the cell's atoms again at its volume, to 0.003 eV/Å, and found its force constants by perturbation theory, at 500 eV and Γ. They were interpolated to 4×4×4 wavevectors, with the long-ranged forces of the Born charges. A mode's diffusivity sums its couplings to the others by the heat flux, and we gave that sum's delta function a Gaussian's standard deviation of 1.4 meV, which is four spacings of the lower half of the modes. The modes have Bose–Einstein statistics, and the structure is frozen at every temperature. Anharmonicity, the long free paths of sound waves, any electrons' heat and a film's interfaces are left out.", "known_error": "It usually reads low, and it failed its check on films. For about 55 bulk oxide glasses at room temperature, it gave a median 0.8 of the measured value, and 0.65 to 1.1 for eight in ten. About a quarter of those were measured as diffusivities, which we multiplied by our own heat capacities. For 19 oxide and nitride films the median was 0.8 too, but that range was 0.5 to 1.6, and it predicted the changes between one laboratory's films no better than assuming none. In–Zn and In–Ga–Zn oxides read 0.45 to 0.75, and no oxide of Hf or Zr could be checked. Other temperatures are nearly unchecked, and the cold values can be much lower still, as Si₃N₄'s was at 100 K.", "at_300_k_w_per_m_k": 1.07, "along_x_y_and_z_at_300_k_w_per_m_k": [1.14, 1.04, 1.03], "by_temperature_w_per_m_k": {"100 K": 0.452, "150 K": 0.684, "200 K": 0.854, "250 K": 0.978, "300 K": 1.07, "400 K": 1.19, "500 K": 1.26, "600 K": 1.31}}, "dielectric_response": {"method": "Perturbation theory in r²SCAN+rVV10 by our DFT code, on a shifted 2×2×2 mesh, with the ions' part from the harmonic modes at Γ. One soft mode can dominate that part in a cell.", "known_error": "These weren't themselves checked against measurements. In 356 oxide cells both constants were a median 2% above those of a method in VASP, whose static constant erred by about 25% against measured oxides. That one was 1.6 to 1.8 times too high for five of nine films with much La or Zr, and only 0.4 to 0.6 of the four highest measured constants, those of Nb₂O₅, SrTa₂O₆, LaLuO₃ and a bismuth borate.", "electronic_dielectric_constant": 3.4, "static_dielectric_constant": 9.37, "mean_born_charges_e": {"Al": 2.61, "Ca": 2.43, "N": -2.3, "O": -1.99, "Si": 3.05}}, "run_times": ["r²SCAN+rVV10 relaxation, perturbation theory with a field and Allen–Feldman sums in our DFT code (103 atoms): 430 s on 16 vCPUs (AMD EPYC)."]}